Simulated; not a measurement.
{"formula": "Li3IrH6", "space_group": "Pnma", "property": "orbital make-up of the electronic states", "method": {"name": "r²SCAN, with Löwdin's projections of the states", "program": "our DFT code", "known_error": "In our tests on 61 crystals, our DFT code and VASP agreed within 0.05 eV on a centre and 1 point on a share nine times in ten, but another choice of orbitals often changes a share by 10 to 60% of itself, and typically moves a centre by 0.1 eV, or by 0.3 for an early metal's d and 0.7 for a metal's p."}, "notes": ["Our DFT code projects the states on free atoms' orbitals, made orthogonal by Löwdin's method, and our own script averages over energy, so counts and shares are approximate.", "A shell's centre is the mean energy of the middle 80% of its filled states, over all its element's atoms, and its marks are the means around their 10% and 90% points. Its count includes its share of the bonds, so a formally empty shell has one too.", "Energies are from the valence-band top, and states are counted down to −12 eV. A shell may have gaps between its marks, so its centre is a mean and needn't be a level. Weight in a distant band can pull a mark far out, and the centre too.", "The shares of the highest filled and the lowest empty state are means over any states that are degenerate with them. Those within 0.3 eV can differ, since a flatter band nearby can outweigh that state.", "The rest of the states lies in shells that aren't named, such as most elements' outer s, or in no orbital, as between the atoms. Most metals' empty p shells aren't projected on, so their neighbours' counts and shares take in part of that weight.", "These states are calculated without spin–orbit coupling, which would split Ir 5d.", "The remaining notes are on the crystal's structure and ground state.", "The gap in r²SCAN is typically 20 to 30% too narrow, by our tests.", "With spin–orbit coupling a gap in r²SCAN is usually too narrow, so it needn't be nearer the real one than the gap without."], "values": {"filled_shells": {"Ir 5d": {"electrons_per_atom": 8.2, "centre_eV": -1.25, "lower_mark_eV": -4.3, "upper_mark_eV": -0.1}, "H 1s": {"electrons_per_atom": 1.3, "centre_eV": -2.58, "lower_mark_eV": -5.5, "upper_mark_eV": -0.6}}, "shares_within_0.3_eV_of_the_valence_band_top_percent": {"Ir 5d": 84, "H 1s": 14, "the rest": 2}, "shares_within_0.3_eV_of_the_conduction_band_bottom_percent": {"H 1s": 36, "Ir 5d": 34, "the rest": 31}, "shares_of_the_highest_filled_state_percent": {"H 1s": 75, "Ir 5d": 21, "the rest": 4}, "shares_of_the_lowest_empty_state_percent": {"Ir 5d": 36, "H 1s": 35, "the rest": 29}}, "structure": {"cell": {"a": 8.464, "b": 4.742, "c": 8.501}, "sites": [["Li", "4c", 0.0401, 0.25, 0.1323], ["Li", "4c", 0.2292, 0.25, 0.7435], ["Li", "4c", 0.3977, 0.25, 0.0227], ["Ir", "4c", 0.2245, 0.25, 0.3971], ["H", "4c", 0.115, 0.25, 0.5585], ["H", "4c", 0.3294, 0.25, 0.2346], ["H", "8d", 0.1037, 0.0071, 0.3241], ["H", "8d", 0.1559, 0.5033, 0.9688]], "relaxed_in": "r²SCAN", "starting_structure": "a calculated one from the Materials Project"}, "ground_state": {"method": "r²SCAN", "program": "our DFT code", "energy_above_hull_meV_per_atom": 0, "magnetic_order": "none"}, "run_times": {"this_property": ["Our DFT code, r²SCAN single point with density of states (40 atoms, 54 k-points, 588-point k-mesh for the density of states): 24 s on 16 vCPUs (AMD EPYC)."]}}